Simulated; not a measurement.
{"title": "First ligand exchange, on β-Si₃N₄(0001) with 6.0 NH₂ and 6.0 NH per nm²: SiMe₃(NMe₂) binds at N–H and loses Me as CH₄", "sort": "first ligand exchange", "process": "Steps of this sort occur in an inhibitor's adsorption for area-selective deposition. These molecules and this surface are one of many combinations that were calculated for comparison, and need not be a working process.", "equation": "N–H* + SiMe₃(NMe₂) → N–SiMe₂(NMe₂)* + CH₄", "notation": "A star marks what is bound to the surface. Me is methyl and NMe₂ is dimethylamido.", "surface": "β-Si₃N₄(0001) with 6.0 NH₂ and 6.0 NH per nm²", "molecules": ["SiMe₃(NMe₂), (dimethylamino)trimethylsilane (DMATMS)", "CH₄, methane"], "series": [{"series": "on several surfaces: SiMe₃(NMe₂) binds at X–H and loses Me as CH₄", "what_changes": "the surface", "here": "β-Si₃N₄(0001) with 6.0 NH₂ and 6.0 NH per nm²"}, {"series": "on β-Si₃N₄(0001) with 6.0 NH₂ and 6.0 NH per nm²: a precursor of Si binds at N–H and loses Me as CH₄", "what_changes": "the rest of the precursor", "here": "SiMe₃(NMe₂)"}, {"series": "on β-Si₃N₄(0001) with 6.0 NH₂ and 6.0 NH per nm²: SiMe₃(NMe₂) binds at N–H and loses L as HL", "what_changes": "which ligand L reacts", "here": "Me"}], "method": {"slab": "The slab was cut from the bulk crystal, with five atomic planes. Its lowest layers are held at the bulk's places, and their cut bonds are capped with H. Its top was annealed with the learned potential PET-MAD-S 1.6, and r²SCAN+rVV10 then chose among several forms. The cell has r²SCAN+rVV10's own lattice constants. The crystal's own narrow channels run straight through the slab, to its held back. For this record DFT relaxed all but the 60 held atoms of the slab's 159 (Si₄₅N₆₉H₄₅), in a periodic cell of 13.16 by 13.16 Å at 120° (1.50 nm²) that is 27.5 Å high.", "dft": "Plane-wave PAW DFT in our DFT code, with a cutoff of 510 eV (around which the plane waves fade out), the Γ point alone, Gaussian smearing of 0.01 eV and a dipole correction. Each gas is one molecule in a box, at the same cutoff. Structures were converged on r²SCAN+rVV10's own forces, to 0.03 eV/Å unless a doubt says otherwise, by our optimiser, in which a learned potential only chooses the next point. Each energy is then a single point with a search for lower electronic states, magnetic ones included. The values in HSE06-D3(BJ), rev-vdW-DF2, RPBE and ωB97M-V are such single points on r²SCAN+rVV10's structures, and not those methods' own minima or saddles. RPBE has no dispersion term, so can put a state that dispersion binds, as it does a large adsorbed molecule, far too high.", "search": "Paths were searched with the potential PET-MAD (PET-MAD-S 1.6, learned from r²SCAN without spin), with D3(BJ) added. From 8 choices of reacting atoms it relaxed 224 poses with the bonds half made, tried to climb from 32 of them to saddles, and drove the bonds from 20 other starts, and found 32 paths, repeats included. The choices were of these sorts: at an NH₂ bonded to one Si, with that group's own hydrogen; at an NH bonded to two Si, with that group's own hydrogen; at an NH₂ bonded to one Si, whose proton is passed on by an NH bonded to two Si; at an NH bonded to two Si, whose proton is passed on by an NH₂ bonded to one Si. A second learned potential made 189 further searches for saddles and relaxed 200 poses of the adsorbed gas. 9 of the lowest paths were then tried in DFT. The record gives one that runs downhill from the gas if there is one, and otherwise the lowest, preferring those without side reactions. Each saddle has a negative curvature in DFT, and was followed down on both sides. A lower path, or another reaction altogether, may exist. Any barrier between the gas and the path's start wasn't searched for in DFT.", "clusters": "A value “on a cluster” is the slab's in ωB97M-V, plus the named method's less ωB97M-V's on C5H20N2Si2, which is cut from each structure around the reacting atoms, with H on its 3 cut bonds. A gas is its own cluster. Those runs are our DFT code's, all-electron and scalar-relativistic, with the functionals in x2c-TZVPPall with added diffuse functions, and with no counterpoise correction. CCSD(T) is on restricted Hartree–Fock orbitals, with a frozen core and frozen natural orbitals, in x2c-TZVPPall, and MP2 adds the step to x2c-QZVPPall with diffuse functions, without extrapolating. Whatever the cluster leaves out, such as most of a molecule's binding by dispersion, stays the hybrid's. As a test of the cut, the change from r²SCAN+rVV10 to ωB97M-V in the barrier differs by 0.07 eV between cluster and slab, or 3% of that value.", "zero_point_terms": "They are harmonic, from the vibrations of 18 atoms at and around the reacting bonds, with all the others held. Each is for r²SCAN+rVV10's own states, and needn't suit a method whose value is between others. None is given for a value whose free molecule isn't wholly among those atoms.", "warnings": "The optimiser's points go through the program's interface for dynamics, which can warn of a trajectory's energy whenever the search jumps to an unrelated structure. A real change of electronic state at a given structure shows against its single point, and is then listed as a doubt."}, "known_errors": ["This sort of step missed our check against measurements. Against 4 measured apparent activation energies, of silanes with silica's OH and of water with Al–CH₃, with zero-point terms added, r²SCAN+rVV10 was off by 0.27 eV on average (31% of their mean size), and too low in 2. On the same structures the error was 0.26 eV (30%) in HSE06-D3(BJ), 0.28 eV (33%) in rev-vdW-DF2, 0.48 eV (56%) in RPBE. Of 5 differences over 0.3 eV between those cases, r²SCAN+rVV10 had the right sign in 3, and was off by 0.45 eV (55%) on average. One reference was measured in supercritical CO₂, and one is our slope through two measured rates. No barrier of a metal precursor, or on a nitride, was checked. As a rough test of energies, one molecule's ligand exchanges in r²SCAN+rVV10 released this share of a whole cycle's measured heat, which includes the film's condensation: 72% for Al₂O₃.", "In 97 random steps of this kind, searched with one potential, a second search with twice the tries found a path more than 0.1 eV lower, or one with no barrier, in 16, where barriers averaged 0.9 eV. Three slower ones hadn't ended, and neither search can find a mechanism that wasn't among its routes.", "On our structures, mostly of non-metals, VASP's single points repeated 133 of r²SCAN+rVV10's barriers to 0.008 eV on average (1% of their mean size), and 159 reaction energies to 0.012 eV (1%). A finer k-mesh moved such values by under 0.01 eV on average (under 1%), and by 0.17 eV at most.", "Energies are electronic ones, extrapolated to no smearing, with no zero-point, thermal or entropy terms and no spin–orbit coupling. They hold for this slab and coverage, and the slab's size wasn't varied for this case."], "reacting_bonds": {"site_and_mechanism": "at an NH₂ bonded to one Si, with that group's own hydrogen", "bonds_to_form": ["H137–C161", "Si160–N134"], "bonds_to_break": ["N134–H137", "Si160–C161"]}, "outcome": "One saddle was found on the path.", "values": [{"quantity": "barrier", "definition": "The energy of the saddle less that of the adsorbed complex. The path itself starts 0.03 eV above the latter, and no barrier between those two was calculated.", "eV": {"r²SCAN+rVV10": 2.44, "CCSD(T) on a cluster": 2.52, "HSE06-D3(BJ)": 2.44, "rev-vdW-DF2": 2.47, "RPBE": 3.17, "ωB97M-V": 2.51}, "agreement": "The slab's 4 methods with dispersion span 0.07 eV, or 3% of r²SCAN+rVV10's value.", "zero_point_term_to_add_eV": {"r²SCAN+rVV10": -0.06}}, {"quantity": "saddle's energy from the gas", "definition": "The energy of the saddle less that of the reactants apart. It's negative where the saddle lies below the gas's level.", "eV": {"r²SCAN+rVV10": 1.89, "CCSD(T) on a cluster": 1.95, "HSE06-D3(BJ)": 1.82, "rev-vdW-DF2": 1.97, "RPBE": 3.37, "ωB97M-V": 1.94}, "agreement": "The slab's 4 methods with dispersion agree on the sign, and span 0.15 eV, or 8% of r²SCAN+rVV10's value. RPBE, without dispersion, has the same sign as r²SCAN+rVV10."}, {"quantity": "reverse barrier", "definition": "The energy of the saddle less that of the path's end.", "eV": {"r²SCAN+rVV10": 3.02, "CCSD(T) on a cluster": 3.17, "HSE06-D3(BJ)": 3.05, "rev-vdW-DF2": 2.98, "RPBE": 3.36, "ωB97M-V": 3.12}, "agreement": "The slab's 4 methods with dispersion span 0.14 eV, or 5% of r²SCAN+rVV10's value.", "zero_point_term_to_add_eV": {"r²SCAN+rVV10": -0.05}}, {"quantity": "largest rise", "definition": "Each method's own largest rise from one state to a later one, between the reactants and the products, among the states that it calculated. In r²SCAN+rVV10 it's from the adsorbed complex to the saddle.", "eV": {"r²SCAN+rVV10": 2.44, "CCSD(T) on a cluster": 2.52, "HSE06-D3(BJ)": 2.44, "rev-vdW-DF2": 2.47, "RPBE": 3.37, "ωB97M-V": 2.51}, "agreement": "The slab's 4 methods with dispersion span 0.07 eV, or 3% of r²SCAN+rVV10's value.", "zero_point_term_to_add_eV": {"r²SCAN+rVV10": -0.06}}, {"quantity": "adsorption energy", "definition": "The energy of the adsorbed complex less that of the reactants apart. It's negative where the gas binds, before it reacts. Only places near the reacting sites were searched.", "eV": {"r²SCAN+rVV10": -0.54, "CCSD(T) on a cluster": -0.57, "HSE06-D3(BJ)": -0.62, "rev-vdW-DF2": -0.5, "RPBE": 0.2, "ωB97M-V": -0.57}, "agreement": "The slab's 4 methods with dispersion agree on the sign, and span 0.12 eV, or 22% of r²SCAN+rVV10's value. RPBE, without dispersion, has the opposite sign to r²SCAN+rVV10."}, {"quantity": "reaction energy", "definition": "The energy of the products apart less that of the reactants apart. It's negative where the step releases energy. The surface after was relaxed from this path's end, and may not be in its lowest form.", "eV": {"r²SCAN+rVV10": -1.09, "CCSD(T) on a cluster": -1.17, "HSE06-D3(BJ)": -1.19, "rev-vdW-DF2": -0.99, "RPBE": -0.18, "ωB97M-V": -1.13}, "agreement": "The slab's 4 methods with dispersion agree on the sign, and span 0.20 eV, or 18% of r²SCAN+rVV10's value. RPBE, without dispersion, has the same sign as r²SCAN+rVV10."}, {"quantity": "reaction energy to the lowest product found", "definition": "The same equation's energy, to the lowest product of a separate search over sites and conformers, which a learned potential proposed and DFT relaxed. No path to that product was calculated. This case's series take this value. Its route or site, before it relaxed: at an NH₂ bonded to one Si, with that group's own hydrogen. In it N134 is bonded to H140, Si160 and Si86; Si160 is bonded to N134, N174, C165 and C169.", "eV": {"r²SCAN+rVV10": -1.18, "HSE06-D3(BJ)": -1.25, "rev-vdW-DF2": -1.07, "RPBE": -0.24, "ωB97M-V": -1.23}, "agreement": "The slab's 4 methods with dispersion agree on the sign, and span 0.18 eV, or 15% of r²SCAN+rVV10's value. RPBE, without dispersion, has the same sign as r²SCAN+rVV10."}, {"quantity": "reaction energy before anything leaves", "definition": "The energy of the path's end less that of the reactants apart.", "eV": {"r²SCAN+rVV10": -1.12, "CCSD(T) on a cluster": -1.22, "HSE06-D3(BJ)": -1.23, "rev-vdW-DF2": -1.01, "RPBE": 0.01, "ωB97M-V": -1.18}, "agreement": "The slab's 4 methods with dispersion agree on the sign, and span 0.22 eV, or 20% of r²SCAN+rVV10's value."}, {"quantity": "desorption energy of what leaves", "definition": "The energy of the products apart less that of the path's end. It includes the surface's relaxation afterwards, and no barrier to it was searched for.", "eV": {"r²SCAN+rVV10": 0.03, "CCSD(T) on a cluster": 0.05, "HSE06-D3(BJ)": 0.04, "rev-vdW-DF2": 0.01, "RPBE": -0.19, "ωB97M-V": 0.05}, "agreement": "The slab's 4 methods with dispersion agree on the sign, and span 0.04 eV.", "zero_point_term_to_add_eV": {"r²SCAN+rVV10": -0.04}}], "rate_constants": {"about": "log₁₀ of rates in s⁻¹ over one saddle at one site, by harmonic transition-state theory. Each takes its method's energies, and r²SCAN+rVV10's quantum vibrations of the atoms that the zero-point terms cover, with those under 50 cm⁻¹ raised to that. The spread is that of the methods with dispersion. It isn't the whole error, since tunnelling, other paths, anharmonic motion and the other atoms' entropy are left out. None is given where a barrier is too low for the theory, or from a molecule that the method binds by under 3kT. They haven't been checked against measurements, and aren't rates of growth or etching.", "tables": [{"of": "From the adsorbed complex over the saddle. The molecule can desorb instead, so this doesn't rank gases by how readily they react.", "rates": [{"celsius": 100, "log10_per_second": {"r²SCAN+rVV10": -21.0, "CCSD(T) on a cluster": -22.1, "HSE06-D3(BJ)": -21.0, "rev-vdW-DF2": -21.5, "RPBE": null, "ωB97M-V": -22.0}, "spread_in_decades": 1.1}, {"celsius": 200, "log10_per_second": {"r²SCAN+rVV10": -14.3, "CCSD(T) on a cluster": -15.2, "HSE06-D3(BJ)": -14.3, "rev-vdW-DF2": -14.7, "RPBE": null, "ωB97M-V": -15.1}, "spread_in_decades": 0.9}, {"celsius": 300, "log10_per_second": {"r²SCAN+rVV10": -10.0, "CCSD(T) on a cluster": -10.7, "HSE06-D3(BJ)": -10.0, "rev-vdW-DF2": -10.3, "RPBE": null, "ωB97M-V": -10.6}, "spread_in_decades": 0.7}, {"celsius": 400, "log10_per_second": {"r²SCAN+rVV10": -6.9, "CCSD(T) on a cluster": -7.5, "HSE06-D3(BJ)": -6.9, "rev-vdW-DF2": -7.2, "RPBE": null, "ωB97M-V": -7.5}, "spread_in_decades": 0.6}]}]}, "states": {"about": "All of these are r²SCAN+rVV10's, unless a key names another method. An atom's number is its place in the cell, and a bonded neighbour is any atom within about 1.3 times the sum of the covalent radii, which at a saddle can be a mere contact. Energies count from the surface before the step, with any arriving gas far away. An imaginary wavenumber is from DFT's curvature along a direction that the optimiser's model gave, so its size is a lower limit. Stiff vibrations are the harmonic ones above 1300 cm⁻¹, of the atoms around the reacting bonds alone. A slab's gap and edges are those of the whole thin slab at its k-points, surface states and underside included, so they aren't the material's own. Where a molecule has no bound empty level, its LUMO is a state of its box. The dipole is the whole cell's, and is positive where its positive end is on top.", "in_order": [{"state": "the surface before the step", "is": "a minimum", "lengths_Å": {"N134–H137": 1.01}, "stiff_vibrations_per_cm": [1536, 3524, 3625], "bonded_neighbours_Å": {"N134": "H140 1.01, H137 1.01, Si86 1.73", "H137": "N134 1.01"}, "bader_charges_e": {"N134": -1.57, "H137": 0.36}, "gap_eV": {"r²SCAN+rVV10": 3.73, "HSE06-D3(BJ)": 4.21}, "band_edges_from_the_vacuum_eV": {"r²SCAN+rVV10": {"highest_filled": -4.25, "lowest_empty": -0.52}, "HSE06-D3(BJ)": {"highest_filled": -4.84, "lowest_empty": -0.63}}, "dipole_e_Å": 0.76}, {"state": "the arriving gas", "is": "a molecule of SiC₅H₁₅N", "lengths_Å": {"Si160–C161": 1.87}, "bonded_neighbours_Å": {"Si160": "N174 1.73, C165 1.87, C161 1.87, C169 1.88", "C161": "H164 1.09, H162 1.09, H163 1.09, Si160 1.87"}, "bader_charges_e": {"Si160": 3.02, "C161": -0.73}, "homo_lumo_gap_eV": {"r²SCAN+rVV10": 4.76, "HSE06-D3(BJ)": 5.12}}, {"state": "the adsorbed complex", "is": "a minimum off the path, the lowest that was found with the gas whole, which may lie at another site", "energy_eV": -0.54, "lengths_Å": {"Si160–C161": 1.87, "N174–H145": 2.13, "Si160–H145": 2.94}, "bonded_neighbours_Å": {"H145": "N144 1.02", "Si160": "N174 1.74, C165 1.87, C161 1.87, C169 1.88", "C161": "H164 1.09, H162 1.09, H163 1.09, Si160 1.87", "N174": "C175 1.45, C173 1.45, Si160 1.74"}, "bader_charges_e": {"H145": 0.41, "Si160": 3.01, "C161": -0.74, "N174": -1.51, "sum over the atoms from the gas": 0.01}, "gap_eV": {"r²SCAN+rVV10": 3.57, "HSE06-D3(BJ)": 4.01}, "dipole_e_Å": 0.84}, {"state": "the path's start", "is": "a minimum", "energy_eV": -0.51, "lengths_Å": {"H137–C161": 3.29, "Si160–N134": 3.8, "N134–H137": 1.01, "Si160–C161": 1.87}}, {"state": "the saddle", "is": "a saddle", "energy_eV": 1.89, "lengths_Å": {"H137–C161": 1.64, "Si160–N134": 1.89, "N134–H137": 1.14, "Si160–C161": 2.45}, "angles_deg": {"N134–H137–C161": 154, "Si160–C161–H137": 53, "H137–N134–Si160": 76, "C161–Si160–N134": 76}, "imaginary_wavenumber_per_cm": 752, "bonded_neighbours_Å": {"N134": "H140 1.03, H137 1.14, Si86 1.79, Si160 1.89", "H137": "N134 1.14", "Si160": "N174 1.74, N134 1.89, C169 1.89, C165 1.91", "C161": "H162 1.09, H164 1.10, H163 1.10"}, "bader_charges_e": {"N134": -1.83, "H137": 0.43, "Si160": 3.01, "C161": -0.45}, "gap_eV": {"r²SCAN+rVV10": 3.75, "HSE06-D3(BJ)": 4.2}, "dipole_e_Å": 0.28}, {"state": "the path's end", "is": "a minimum", "energy_eV": -1.12, "lengths_Å": {"H137–C161": 1.09, "Si160–N134": 1.73, "N134–H137": 4.31, "Si160–C161": 4.55}, "bonded_neighbours_Å": {"N134": "H140 1.02, Si160 1.73, Si86 1.73", "H137": "C161 1.09", "Si160": "N134 1.73, N174 1.73, C169 1.87, C165 1.88", "C161": "H137 1.09, H162 1.09, H163 1.09, H164 1.09"}, "bader_charges_e": {"N134": -2.04, "H137": 0.01, "Si160": 3.09, "C161": 0.01}, "gap_eV": {"r²SCAN+rVV10": 3.77, "HSE06-D3(BJ)": 4.25}, "dipole_e_Å": 0.6}, {"state": "the surface after the step", "is": "a minimum", "lengths_Å": {"Si160–N134": 1.72}, "bonded_neighbours_Å": {"N134": "H140 1.03, Si160 1.72, Si86 1.72", "Si160": "N134 1.72, N174 1.74, C165 1.87, C169 1.87"}, "bader_charges_e": {"N134": -2.05, "Si160": 3.09}, "gap_eV": {"r²SCAN+rVV10": 3.78, "HSE06-D3(BJ)": 4.26}, "band_edges_from_the_vacuum_eV": {"r²SCAN+rVV10": {"highest_filled": -4.41, "lowest_empty": -0.63}, "HSE06-D3(BJ)": {"highest_filled": -5.0, "lowest_empty": -0.74}}, "dipole_e_Å": 0.62}, {"state": "the leaving gas", "is": "a molecule of CH₄", "lengths_Å": {"H137–C161": 1.09}, "bonded_neighbours_Å": {"H137": "C161 1.09", "C161": "H162 1.09, H164 1.09, H163 1.09, H137 1.09"}, "bader_charges_e": {"H137": -0.01, "C161": 0.02}, "homo_lumo_gap_eV": {"r²SCAN+rVV10": 9.74, "HSE06-D3(BJ)": 10.18}}]}, "structures": {"about": "Positions in Å of the reacting groups and the atoms that hold them, with the vacuum along +z. The slab is periodic in its plane, so two bonded atoms may be printed a cell apart. The minima and saddles are r²SCAN+rVV10's.", "the path's start": "Si86 1.54 9.81 13.02; N134 2.09 8.93 14.39; H137 1.93 9.33 15.31; H140 1.84 7.95 14.39; Si160 2.86 9.86 18.00; C161 4.56 9.59 17.27; H162 5.10 8.78 17.76; H163 4.48 9.35 16.21; H164 5.16 10.50 17.37; C165 2.15 11.45 17.30; H166 1.14 11.65 17.67; H167 2.10 11.39 16.21; H168 2.77 12.31 17.57; C169 2.97 10.03 19.86; H170 1.98 10.15 20.31; H171 3.57 10.89 20.15; H172 3.42 9.14 20.31; C173 2.35 7.23 17.19; N174 1.85 8.55 17.49; C175 0.43 8.56 17.76; H176 3.39 7.26 16.88; H177 1.78 6.78 16.37; H178 2.27 6.54 18.05; H179 0.07 9.57 17.93; H180 0.16 7.94 18.63; H181 -0.12 8.15 16.90", "the saddle": "Si86 1.50 9.83 13.04; N134 1.84 8.92 14.54; H137 2.92 8.85 14.93; H140 1.57 7.94 14.35; Si160 1.65 9.25 16.39; C161 4.06 8.94 16.10; H162 4.14 8.78 17.18; H163 4.67 8.16 15.63; H164 4.55 9.91 15.90; C165 -0.20 9.68 16.56; H166 -0.39 10.11 17.55; H167 -0.85 8.81 16.46; H168 -0.51 10.44 15.84; C169 2.28 10.95 16.95; H170 1.54 11.44 17.60; H171 2.36 11.56 16.05; H172 3.25 10.95 17.45; C173 2.57 6.63 17.05; N174 1.66 7.74 17.24; C175 0.75 7.45 18.34; H176 3.12 6.72 16.11; H177 2.00 5.69 17.02; H178 3.31 6.53 17.86; H179 0.14 8.31 18.59; H180 1.31 7.17 19.24; H181 0.08 6.62 18.09", "the path's end": "Si86 1.52 9.81 13.05; N134 1.92 8.92 14.48; H137 5.43 8.57 16.95; H140 1.74 7.93 14.27; Si160 1.68 9.26 16.16; C161 5.86 8.83 17.91; H162 5.05 8.95 18.64; H163 6.51 8.02 18.24; H164 6.43 9.75 17.84; C165 -0.02 9.86 16.66; H166 0.01 10.34 17.65; H167 -0.74 9.04 16.72; H168 -0.41 10.60 15.96; C169 2.86 10.61 16.72; H170 2.87 10.64 17.82; H171 2.54 11.59 16.37; H172 3.89 10.43 16.39; C173 2.99 6.84 16.64; N174 1.94 7.77 16.99; C175 1.40 7.50 18.30; H176 3.46 7.11 15.69; H177 2.59 5.82 16.54; H178 3.78 6.80 17.41; H179 0.59 8.20 18.54; H180 2.17 7.59 19.09; H181 0.99 6.49 18.36"}, "run_times": ["search for the step's paths with the learned potential PET-MAD and D3(BJ) (181 atoms): 6,724 s on 16 vCPUs (Intel Xeon).", "first guesses at the step's saddles with the learned potential PET-MAD and D3(BJ) (181 atoms): 891 s on 16 vCPUs (AMD EPYC).", "searches for saddles and their ends with a learned potential, and not DFT, 3 runs (181 atoms): 45 to 620 s each on one shared H100.", "turning groups about their bonds, with no energies: 3 s on 4 vCPUs (AMD EPYC).", "relaxations with a learned potential, and not DFT, 2 runs (176 to 181 atoms): 31 to 61 s each on one shared H100.", "checks of the proposed structures with the learned potential PET-MAD and D3(BJ), 2 runs (181 atoms): 40 to 301 s each on 8 vCPUs (AMD EPYC, Intel Xeon).", "r²SCAN+rVV10 relaxation in our DFT code, with the learned potential PET-MAD choosing the steps, 10 runs (159 to 181 atoms): 34 to 128 s each on 16 vCPUs (AMD EPYC).", "r²SCAN+rVV10 single point in our DFT code, with a search for lower electronic states, 13 runs (159 to 181 atoms): 48 to 101 s each on 16 vCPUs (AMD EPYC).", "r²SCAN+rVV10 relaxation of a molecule in our DFT code, with the learned potential PET-MAD choosing the steps, 3 runs (5 to 22 atoms): 22 to 36 s each on 8 vCPUs (AMD EPYC).", "r²SCAN+rVV10 single point of a molecule in our DFT code, with a search for lower electronic states, 3 runs (5 to 22 atoms): 24 to 37 s each on 8 vCPUs (AMD EPYC).", "r²SCAN+rVV10 search for saddles and their ends in our DFT code, with the learned potential PET-MAD choosing the steps (181 atoms): 1,816 s on 16 vCPUs (AMD EPYC).", "search for the lowest product with the learned potential PET-MAD and D3(BJ) (181 atoms): 800 s on 16 vCPUs (Intel Xeon).", "rev-vdW-DF2 single point in our DFT code, with a search for lower electronic states, 2 runs (159 to 176 atoms): 31 to 88 s each on 16 vCPUs (AMD EPYC).", "RPBE single point in our DFT code, with a search for lower electronic states, 2 runs (159 to 176 atoms): 21 to 42 s each on 16 vCPUs (AMD EPYC).", "HSE06-D3(BJ) single point in our DFT code, with a search for lower electronic states, 2 runs (159 to 176 atoms): 18 to 20 s each on one H200.", "ωB97M-V single point in our DFT code, with a search for lower electronic states, 2 runs (159 to 176 atoms): 23 to 32 s each on one H200.", "rev-vdW-DF2 single point of a molecule in our DFT code, with a search for lower electronic states, 2 runs (5 to 22 atoms): 11 to 20 s each on 8 vCPUs (AMD EPYC).", "RPBE single point of a molecule in our DFT code, with a search for lower electronic states, 2 runs (5 to 22 atoms): 12 to 14 s each on 8 vCPUs (AMD EPYC).", "HSE06-D3(BJ) single point of a molecule in our DFT code, with a search for lower electronic states (22 atoms): 12 s on one H200.", "ωB97M-V single point of a molecule in our DFT code, with a search for lower electronic states (22 atoms): 13 s on one H200.", "HSE06-D3(BJ) single point of a molecule in our DFT code, with a search for lower electronic states (5 atoms): 25 s on 8 vCPUs (AMD EPYC).", "ωB97M-V single point of a molecule in our DFT code, with a search for lower electronic states (5 atoms): 32 s on 8 vCPUs (AMD EPYC).", "rev-vdW-DF2 single points on 4 structures in our DFT code, with a search for lower electronic states (181 atoms): 344 s on 16 vCPUs (AMD EPYC).", "RPBE single points on 4 structures in our DFT code, with a search for lower electronic states (181 atoms): 176 s on 16 vCPUs (AMD EPYC).", "HSE06-D3(BJ) single points on 4 structures in our DFT code, with a search for lower electronic states (181 atoms): 54 s on one H200.", "ωB97M-V single points on 4 structures in our DFT code, with a search for lower electronic states (181 atoms): 123 s on one H200.", "r²SCAN+rVV10 force constants by finite differences in our DFT code, 5 runs (159 to 181 atoms): 237 to 1,307 s each on 16 vCPUs (AMD EPYC).", "r²SCAN+rVV10 force constants by finite differences in our DFT code, 2 runs (5 to 22 atoms): 111 to 939 s each on 8 vCPUs (AMD EPYC).", "single points of a molecule or a capped cluster in HSE06-D3(BJ), ωB97M-V, r²SCAN+rVV10, in a triple-zeta basis, in our DFT code, 7 runs (5 to 29 atoms): 5 to 37 s each on 8 vCPUs (AMD EPYC).", "CCSD(T) of a molecule or a capped cluster in a triple-zeta basis, with MP2 in a quadruple-zeta one, in our DFT code, 2 runs (5 to 7 atoms): 8 to 9 s each on 8 vCPUs (AMD EPYC).", "CCSD(T) of a molecule or a capped cluster in a triple-zeta basis, with MP2 in a quadruple-zeta one, in our DFT code, 5 runs (22 to 29 atoms): 127 to 500 s each on 16 vCPUs (AMD EPYC)."]}